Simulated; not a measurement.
{"series": "A free film of a compound in the phase polar orthorhombic (Pca2₁) with (110) faces, 8 layers of cations thick, at its crystal's own lattice, bare", "what_changes": "the compound", "about": "These values are gathered from the members' own records, and the series may have further members that aren't given here. A pair of members is compared in the methods that have both. The methods disagree on it if two put it in opposite orders, each by more than any stated margin, and it's otherwise too close to tell if one is within that margin. Signs are counted likewise. A percentage is null where the mean size is within the margin. Agreement between methods doesn't show that they're right.", "quantities": [{"quantity": "the mean surface energy of its two faces, in J/m²", "methods_and_checks": ["Single points, in VASP unless another code is named, on r²SCAN+rVV10 structures that the learned potential PET-MAD searched, at 0 K with static nuclei. One-shot HSE06 is HSE06's energy and levels on r²SCAN+rVV10's orbitals, without self-consistency. r²SCAN+rVV10's bare surface energies, as means over Wulff shapes, against 17 measured on oxides, nearly all by calorimetry on powders: 28% off on average (our mark is 25%), and 7 are too large in size; the changes between them are 79% off (mark 50%), and 37 of 49 go the right way. This missed our marks. The measurements disagree too: monoclinic ZrO2 has 3.45 J/m² by its heat of solution (Radha et al., 2009), and 1.93 by that of adsorbing water (Drazin and Castro, 2015). r²SCAN+rVV10's shifts of the outer atoms, against 18 from diffraction on TiO2, Al2O3, MgO and ZnO: 64% off on average (our mark is 40%), and 12 are too large in size; 16 of 18 have the right sign. This missed our marks. A search with twice the effort, from another seed, found a lower form, by over 0.02 J/m², in 0 of 40 bare films that keep their phase. The largest gain was 0.00 J/m², or 0% of their mean surface energy. The records give the forms so found, but a film with no such start may have missed as much."], "members": [{"member": "HfO2", "r²SCAN+rVV10": 2.073, "r²SCAN": 1.823, "PBEsol": 1.682, "LDA": 1.873, "one-shot HSE06": 1.672, "HSE06": 1.665}, {"member": "ZrO2", "r²SCAN+rVV10": 1.885, "r²SCAN": 1.654, "PBEsol": 1.527, "LDA": 1.723, "one-shot HSE06": 1.532, "HSE06": 1.53}, {"member": "Hf0.5Zr0.5O2", "r²SCAN+rVV10": 1.963, "r²SCAN": 1.722, "PBEsol": 1.591, "LDA": 1.784, "one-shot HSE06": 1.592, "HSE06": 1.589}], "agreement": {"margin": 0.02, "all methods": {"on_each_member's_sign": {"agree": 3, "disagree": 0}, "on_each_pair's_order": {"agree": 3, "disagree": 0}}, "r²SCAN against r²SCAN+rVV10": {"on_each_member's_sign": {"agree": 3, "disagree": 0}, "on_each_pair's_order": {"agree": 3, "disagree": 0}, "mean_difference": -0.241, "mean_absolute_difference_as_percent_of_the_mean_size": 12.2, "mean_absolute_difference_in_changes_between_members_as_percent_of_their_mean_size": 10.1}, "PBEsol against r²SCAN+rVV10": {"on_each_member's_sign": {"agree": 3, "disagree": 0}, "on_each_pair's_order": {"agree": 3, "disagree": 0}, "mean_difference": -0.374, "mean_absolute_difference_as_percent_of_the_mean_size": 18.9, "mean_absolute_difference_in_changes_between_members_as_percent_of_their_mean_size": 17.6}, "LDA against r²SCAN+rVV10": {"on_each_member's_sign": {"agree": 3, "disagree": 0}, "on_each_pair's_order": {"agree": 3, "disagree": 0}, "mean_difference": -0.18, "mean_absolute_difference_as_percent_of_the_mean_size": 9.1, "mean_absolute_difference_in_changes_between_members_as_percent_of_their_mean_size": 20.2}, "one-shot HSE06 against r²SCAN+rVV10": {"on_each_member's_sign": {"agree": 3, "disagree": 0}, "on_each_pair's_order": {"agree": 3, "disagree": 0}, "mean_difference": -0.375, "mean_absolute_difference_as_percent_of_the_mean_size": 19.0, "mean_absolute_difference_in_changes_between_members_as_percent_of_their_mean_size": 25.5}, "HSE06 against r²SCAN+rVV10": {"on_each_member's_sign": {"agree": 3, "disagree": 0}, "on_each_pair's_order": {"agree": 3, "disagree": 0}, "mean_difference": -0.379, "mean_absolute_difference_as_percent_of_the_mean_size": 19.2, "mean_absolute_difference_in_changes_between_members_as_percent_of_their_mean_size": 28.2}}}, {"quantity": "the film's energy over the compound's usual crystal, in meV per cation", "methods_and_checks": ["Single points, in VASP unless another code is named, on r²SCAN+rVV10 structures that the learned potential PET-MAD searched, at 0 K with static nuclei. One-shot HSE06 is HSE06's energy and levels on r²SCAN+rVV10's orbitals, without self-consistency. r²SCAN+rVV10's bare surface energies, as means over Wulff shapes, against 17 measured on oxides, nearly all by calorimetry on powders: 28% off on average (our mark is 25%), and 7 are too large in size; the changes between them are 79% off (mark 50%), and 37 of 49 go the right way. This missed our marks. The measurements disagree too: monoclinic ZrO2 has 3.45 J/m² by its heat of solution (Radha et al., 2009), and 1.93 by that of adsorbing water (Drazin and Castro, 2015). r²SCAN+rVV10's shifts of the outer atoms, against 18 from diffraction on TiO2, Al2O3, MgO and ZnO: 64% off on average (our mark is 40%), and 12 are too large in size; 16 of 18 have the right sign. This missed our marks. A search with twice the effort, from another seed, found a lower form, by over 0.02 J/m², in 0 of 40 bare films that keep their phase. The largest gain was 0.00 J/m², or 0% of their mean surface energy. The records give the forms so found, but a film with no such start may have missed as much."], "members": [{"member": "HfO2", "r²SCAN+rVV10": 635.0, "r²SCAN": 580.5, "PBEsol": 538.8, "LDA": 581.8, "one-shot HSE06": 547.8, "HSE06": 546.4}, {"member": "ZrO2", "r²SCAN+rVV10": 581.4, "r²SCAN": 529.5, "PBEsol": 495.0, "LDA": 539.6, "one-shot HSE06": 506.5, "HSE06": 506.2}, {"member": "Hf0.5Zr0.5O2", "r²SCAN+rVV10": 603.0, "r²SCAN": 550.0, "PBEsol": 512.8, "LDA": 556.3, "one-shot HSE06": 524.0, "HSE06": 523.6}], "agreement": {"margin": 3.0, "all methods": {"on_each_member's_sign": {"agree": 3, "disagree": 0}, "on_each_pair's_order": {"agree": 3, "disagree": 0}}, "r²SCAN against r²SCAN+rVV10": {"on_each_member's_sign": {"agree": 3, "disagree": 0}, "on_each_pair's_order": {"agree": 3, "disagree": 0}, "mean_difference": -53.1, "mean_absolute_difference_as_percent_of_the_mean_size": 8.8, "mean_absolute_difference_in_changes_between_members_as_percent_of_their_mean_size": 4.9}, "PBEsol against r²SCAN+rVV10": {"on_each_member's_sign": {"agree": 3, "disagree": 0}, "on_each_pair's_order": {"agree": 3, "disagree": 0}, "mean_difference": -90.9, "mean_absolute_difference_as_percent_of_the_mean_size": 15.0, "mean_absolute_difference_in_changes_between_members_as_percent_of_their_mean_size": 18.3}, "LDA against r²SCAN+rVV10": {"on_each_member's_sign": {"agree": 3, "disagree": 0}, "on_each_pair's_order": {"agree": 3, "disagree": 0}, "mean_difference": -47.2, "mean_absolute_difference_as_percent_of_the_mean_size": 7.8, "mean_absolute_difference_in_changes_between_members_as_percent_of_their_mean_size": 21.3}, "one-shot HSE06 against r²SCAN+rVV10": {"on_each_member's_sign": {"agree": 3, "disagree": 0}, "on_each_pair's_order": {"agree": 3, "disagree": 0}, "mean_difference": -80.4, "mean_absolute_difference_as_percent_of_the_mean_size": 13.3, "mean_absolute_difference_in_changes_between_members_as_percent_of_their_mean_size": 22.9}, "HSE06 against r²SCAN+rVV10": {"on_each_member's_sign": {"agree": 3, "disagree": 0}, "on_each_pair's_order": {"agree": 3, "disagree": 0}, "mean_difference": -81.1, "mean_absolute_difference_as_percent_of_the_mean_size": 13.4, "mean_absolute_difference_in_changes_between_members_as_percent_of_their_mean_size": 25.0}}}, {"quantity": "the film's gap, in eV", "methods_and_checks": ["Single points, in VASP unless another code is named, on r²SCAN+rVV10 structures that the learned potential PET-MAD searched, at 0 K with static nuclei. One-shot HSE06 is HSE06's energy and levels on r²SCAN+rVV10's orbitals, without self-consistency. The crystals' ionisation energies in HSE06, one-shot or self-consistent, against 9 from photoemission on oxides and GaN: 7% off on average (our mark is 10%), and 3 are too large in size; the changes between them are 71% off (mark 50%), and 24 of 27 go the right way. This missed our marks. A search with twice the effort, from another seed, found a lower form, by over 0.02 J/m², in 0 of 40 bare films that keep their phase. The largest gain was 0.00 J/m², or 0% of their mean surface energy. The records give the forms so found, but a film with no such start may have missed as much. One-shot gaps are wider than self-consistent ones by 10% in TiO2, 32% in CeO2, and within 5% of them in our other compounds that had both."], "members": [{"member": "HfO2", "r²SCAN+rVV10": 4.24, "one-shot HSE06": 5.22, "HSE06": 5.1}, {"member": "ZrO2", "r²SCAN+rVV10": 3.98, "one-shot HSE06": 5.18, "HSE06": 5.07}, {"member": "Hf0.5Zr0.5O2", "r²SCAN+rVV10": 4.02, "one-shot HSE06": 5.22, "HSE06": 5.1}], "agreement": {"margin": 0.05, "all methods": {"on_each_member's_sign": {"agree": 3, "disagree": 0}, "on_each_pair's_order": {"agree": 0, "disagree": 0, "too_close_to_tell": 3}}, "one-shot HSE06 against r²SCAN+rVV10": {"on_each_member's_sign": {"agree": 3, "disagree": 0}, "on_each_pair's_order": {"agree": 0, "disagree": 0, "too_close_to_tell": 3}, "mean_difference": 1.13, "mean_absolute_difference_as_percent_of_the_mean_size": 27.6, "mean_absolute_difference_in_changes_between_members_as_percent_of_their_mean_size": 84.6}, "HSE06 against r²SCAN+rVV10": {"on_each_member's_sign": {"agree": 3, "disagree": 0}, "on_each_pair's_order": {"agree": 0, "disagree": 0, "too_close_to_tell": 3}, "mean_difference": 1.01, "mean_absolute_difference_as_percent_of_the_mean_size": 24.8, "mean_absolute_difference_in_changes_between_members_as_percent_of_their_mean_size": 88.5}}}, {"quantity": "the crystal's ionisation energy through the film's faces, as their mean, in eV", "methods_and_checks": ["Single points, in VASP unless another code is named, on r²SCAN+rVV10 structures that the learned potential PET-MAD searched, at 0 K with static nuclei. One-shot HSE06 is HSE06's energy and levels on r²SCAN+rVV10's orbitals, without self-consistency. The crystals' ionisation energies in HSE06, one-shot or self-consistent, against 9 from photoemission on oxides and GaN: 7% off on average (our mark is 10%), and 3 are too large in size; the changes between them are 71% off (mark 50%), and 24 of 27 go the right way. This missed our marks. A search with twice the effort, from another seed, found a lower form, by over 0.02 J/m², in 0 of 40 bare films that keep their phase. The largest gain was 0.00 J/m², or 0% of their mean surface energy. The records give the forms so found, but a film with no such start may have missed as much. One-shot gaps are wider than self-consistent ones by 10% in TiO2, 32% in CeO2, and within 5% of them in our other compounds that had both."], "members": [{"member": "HfO2", "r²SCAN+rVV10": 6.24, "one-shot HSE06": 6.99, "HSE06": 6.92}, {"member": "ZrO2", "r²SCAN+rVV10": 6.11, "one-shot HSE06": 6.85, "HSE06": 6.78}, {"member": "Hf0.5Zr0.5O2", "r²SCAN+rVV10": 6.16, "one-shot HSE06": 6.91, "HSE06": 6.83}], "agreement": {"margin": 0.05, "all methods": {"on_each_member's_sign": {"agree": 3, "disagree": 0}, "on_each_pair's_order": {"agree": 2, "disagree": 0, "too_close_to_tell": 1}}, "one-shot HSE06 against r²SCAN+rVV10": {"on_each_member's_sign": {"agree": 3, "disagree": 0}, "on_each_pair's_order": {"agree": 2, "disagree": 0, "too_close_to_tell": 1}, "mean_difference": 0.747, "mean_absolute_difference_as_percent_of_the_mean_size": 12.1, "mean_absolute_difference_in_changes_between_members_as_percent_of_their_mean_size": 7.7}, "HSE06 against r²SCAN+rVV10": {"on_each_member's_sign": {"agree": 3, "disagree": 0}, "on_each_pair's_order": {"agree": 2, "disagree": 0, "too_close_to_tell": 1}, "mean_difference": 0.673, "mean_absolute_difference_as_percent_of_the_mean_size": 10.9, "mean_absolute_difference_in_changes_between_members_as_percent_of_their_mean_size": 7.7}}}, {"quantity": "the mean surface stress, in N/m", "methods_and_checks": ["Single points, in VASP unless another code is named, on r²SCAN+rVV10 structures that the learned potential PET-MAD searched, at 0 K with static nuclei. One-shot HSE06 is HSE06's energy and levels on r²SCAN+rVV10's orbitals, without self-consistency. It hasn't been checked against measurements. A search with twice the effort, from another seed, found a lower form, by over 0.02 J/m², in 0 of 40 bare films that keep their phase. The largest gain was 0.00 J/m², or 0% of their mean surface energy. The records give the forms so found, but a film with no such start may have missed as much."], "members": [{"member": "HfO2", "r²SCAN+rVV10": -0.97}, {"member": "ZrO2", "r²SCAN+rVV10": -0.77}, {"member": "Hf0.5Zr0.5O2", "r²SCAN+rVV10": -0.93}]}, {"quantity": "the polar shift in the film's middle, as a percentage of the crystal's", "methods_and_checks": ["Single points, in VASP unless another code is named, on r²SCAN+rVV10 structures that the learned potential PET-MAD searched, at 0 K with static nuclei. One-shot HSE06 is HSE06's energy and levels on r²SCAN+rVV10's orbitals, without self-consistency. It hasn't been checked against measurements. A search with twice the effort, from another seed, found a lower form, by over 0.02 J/m², in 0 of 40 bare films that keep their phase. The largest gain was 0.00 J/m², or 0% of their mean surface energy. The records give the forms so found, but a film with no such start may have missed as much."], "members": [{"member": "HfO2", "r²SCAN+rVV10": 98.0}, {"member": "ZrO2", "r²SCAN+rVV10": 98.0}, {"member": "Hf0.5Zr0.5O2", "r²SCAN+rVV10": 99.0}]}]}